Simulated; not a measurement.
{"material": "amorphous SiO₂/largely crystalline HfO₂ with an oxide layer of 75% Yb and 25% Mg", "family": "dipole layers between amorphous silica and largely crystalline hafnia", "design": {"dopant": "Mg", "codopant": "Yb", "share": 75}, "added_cations_1e14_per_cm2": {"Mg": 1.81, "Yb": 5.44}, "method": "Learned potentials made this structure. NEP89 quenched the two films, and PET-MAD relaxed them, and then, with every mass set to 25 u, melted the middle of the stack at 5000 K, held it at 3200 K for 4.5 ps, cooled it to 1400 K in 9 ps and then to 100 K, and relaxed it. r²SCAN in VASP at 420 eV (PAW, Γ point, dipole correction) then relaxed it for up to 12 steps, towards 0.12 eV/Å. Atoms tagged 0 stayed where the potentials put them, and those tagged 2 moved as one body. A threshold shift is the vacuum step of a blank, which is the same stack with a layer of HfO₂, less this stack's. The learned potential is poor for open 4f shells, so it melted Lu in place of Yb, and only the DFT relaxation tells the two apart. There Yb is trivalent, with its 4f electrons held in the core, so their levels are left out of the gap. Our DFT code has no PAW file of Eu, Gd or Yb with 4f in the core, so VASP calculated these cells. The undoped ones are our DFT code's.", "check_against_measurements": "This method missed its check: for six elements, differences between mean shifts were 0.32 V off, where 0.25 was allowed and predicting no change gives 0.44. That supports a large change's direction, and not its size. The other quantities are unchecked. No measured shift was compared for Yb.", "limits": "There is no silicon channel, gate metal or fixed charge, and the layer was put at the interface by hand. The potentials have no explicit long-range electrostatics. PET-MAD's energies favour large dipoles more than r²SCAN's do, so it probably exaggerates differences between layers. The slab's free faces can set its gap. The melt's height is fixed by an assumed volume for each oxide, which the added thickness mostly repeats.", "note": "This is one small glass. Its step scatters from glass to glass by 0.6 to 1.2 V, depending on the layer, so only the mean of many is a prediction. A state's shares are of its weight inside VASP's PAW spheres, and another division would give other shares.", "zero_of_the_shifts": "The blank only adds HfO₂ to HfO₂, which should shift nothing, yet its vacuum step lies 0.26 ± 0.05 V from that of the stack with no layer, for an unknown cause. So the zero of these shifts is unsure by about that much, and those from the blank were mostly more negative than the measured ones.", "threshold_shift_of_all_cells_V": {"mean": -0.277, "standard_error": 0.067, "cells": 126, "mean_from_the_stack_with_no_layer": -0.003}, "r2SCAN": {"vacuum_step_hafnia_less_silica_eV": -1.262, "slab_gap_eV": 3.928, "highest_filled_state_shares": {"O": 0.92, "Si": 0.01, "Hf": 0.0, "Yb": 0.07, "Mg": 0.0}, "lowest_empty_state_shares": {"O": 0.15, "Si": 0.0, "Hf": 0.85, "Yb": 0.0, "Mg": 0.0}, "threshold_shift_V": 0.296, "largest_force_left_eV_per_angstrom": 0.155, "dopants": {"Mg": {"effective_coordination_number": 3.92, "oxygen_bond_angstrom": 2.006, "share_of_its_oxygens_on_Si": 0.62, "share_of_its_oxygens_on_Hf": 0.38}, "Yb": {"effective_coordination_number": 5.04, "oxygen_bond_angstrom": 2.202, "share_of_its_oxygens_on_Si": 0.64, "share_of_its_oxygens_on_Hf": 0.44}}, "Si_O_Si_bridges": 39, "oxygens_on_one_Si": 18, "O_O_bonds": 0}, "HSE06_on_that_structure": {"slab_gap_eV": 5.117}, "structure_from_the_learned_potentials": {"cell_angstrom": [10.5, 10.5, 29.0], "elements": "O Si Si Si O O O Si O O O O O O O Si O O Si Si O O Si O O Si O O Si O Si O Si O Si O O O Si O O O O O Si Si O O O Si O O O O Si O O Si O O O O O Si O Si O Si Si Si O O O O Hf O O O Hf Hf O Hf O Hf Hf O O Hf O O O O Hf O O O O Hf Hf O O O Hf O O Hf O O O O Hf O Hf Hf O O Hf Hf Hf O O O O O O O O O Hf O O Hf Hf Hf Hf O O O O Hf O O O O O O Yb O O O Yb O Yb Mg O O Yb Mg O Yb O O Yb", "tags": "0001010110010101001110110111000101111000000100001001010101111010110001011212121111122222121211121222222211212221121212112122121111212212112221111111111111111111111", "positions_angstrom": [[7.743, 0.365, 5.692], [9.655, 6.299, 8.311], [7.18, 1.645, 6.567], [8.641, 6.779, 11.319], [1.966, 5.513, 5.894], [2.387, 3.334, 9.8], [10.245, 7.582, 7.526], [2.282, 9.628, 10.457], [2.383, 0.759, 10.823], [6.762, 8.245, 5.498], [7.498, 1.3, 8.145], [0.158, 2.276, 10.884], [8.402, 5.485, 7.66], [7.329, 3.606, 13.79], [0.429, 5.288, 8.233], [9.669, 1.686, 12.042], [3.124, 0.401, 6.919], [3.268, 7.054, 7.657], [10.452, 9.132, 12.456], [7.919, 5.119, 13.922], [7.118, 7.032, 10.841], [9.973, 4.476, 5.941], [5.693, 6.3, 11.135], [5.146, 7.31, 12.374], [5.882, 6.712, 7.485], [1.405, 1.623, 15.385], [7.115, 10.177, 10.286], [8.044, 1.722, 11.613], [1.796, 0.036, 7.789], [5.55, 1.588, 6.368], [4.544, 6.226, 8.243], [1.054, 8.962, 11.259], [3.195, 3.532, 8.335], [9.424, 6.533, 9.907], [5.922, 2.202, 16.182], [9.813, 2.515, 13.365], [9.1, 4.92, 15.064], [1.057, 1.199, 8.683], [6.973, 10.341, 8.694], [4.412, 6.795, 5.358], [4.245, 4.676, 7.861], [9.366, 8.758, 5.506], [4.045, 2.17, 8.444], [5.79, 4.784, 11.538], [7.913, 9.271, 6.087], [8.308, 4.665, 6.263], [7.144, 5.593, 5.46], [2.264, 9.379, 8.834], [4.799, 2.006, 15.087], [2.872, 6.86, 6.079], [5.365, 10.351, 8.336], [4.72, 6.478, 9.825], [7.734, 9.245, 7.736], [3.599, 8.926, 11.066], [6.051, 6.814, 5.873], [8.093, 8.055, 15.94], [7.751, 3.126, 6.237], [6.943, 0.422, 11.754], [0.419, 9.069, 14.008], [10.308, 1.11, 15.603], [2.055, 1.534, 13.912], [1.903, 3.441, 7.323], [9.307, 8.017, 12.124], [0.908, 4.65, 6.8], [1.067, 7.595, 16.221], [3.813, 8.254, 12.525], [0.64, 10.018, 6.818], [0.274, 8.526, 6.326], [4.538, 0.976, 7.486], [1.508, 1.964, 10.06], [1.712, 7.989, 5.688], [5.624, 1.411, 11.928], [6.306, 3.805, 16.434], [2.19, 5.754, 21.82], [9.81, 2.384, 19.566], [10.163, 2.259, 21.614], [0.718, 5.608, 17.899], [2.191, 9.255, 21.823], [4.549, 2.192, 19.517], [4.639, 5.78, 19.45], [8.748, 0.622, 19.778], [9.941, 5.813, 19.503], [8.792, 7.629, 19.478], [3.656, 9.253, 23.221], [6.321, 0.51, 22.119], [7.436, 2.262, 21.821], [4.908, 5.76, 21.636], [6.321, 7.508, 22.119], [0.653, 2.136, 18.169], [4.951, 0.507, 23.593], [6.042, 6.044, 17.836], [7.767, 4.01, 23.637], [9.884, 9.405, 19.548], [6.044, 4.009, 19.778], [0.793, 4.028, 19.916], [7.433, 9.26, 21.824], [1.618, 3.128, 16.061], [3.656, 2.253, 23.221], [8.913, 2.258, 23.201], [10.205, 7.509, 23.568], [7.765, 0.511, 23.636], [10.162, 5.758, 21.614], [3.655, 5.754, 23.218], [4.908, 9.259, 21.638], [0.661, 9.31, 18.005], [2.084, 0.407, 18.299], [2.508, 7.503, 23.637], [0.82, 7.461, 19.886], [2.508, 4.004, 23.636], [4.952, 7.505, 23.594], [1.076, 0.504, 22.102], [4.684, 7.707, 15.508], [1.99, 7.438, 18.168], [1.076, 4.003, 22.099], [6.033, 7.502, 19.954], [2.508, 0.503, 23.642], [7.354, 4.273, 18.246], [8.913, 5.757, 23.201], [1.949, 3.79, 18.065], [3.512, 4.047, 19.562], [10.207, 4.005, 23.57], [8.62, 5.816, 17.759], [10.204, 0.508, 23.569], [4.952, 4.007, 23.595], [2.07, 0.274, 16.17], [4.909, 2.26, 21.638], [6.085, 0.582, 19.958], [6.115, 9.306, 18.004], [4.691, 9.128, 19.48], [2.66, 7.496, 13.307], [2.191, 2.252, 21.823], [7.476, 7.754, 17.904], [1.076, 7.505, 22.099], [8.912, 9.258, 23.201], [7.306, 0.595, 18.273], [7.435, 5.759, 21.822], [8.32, 2.482, 18.006], [8.747, 4.186, 19.784], [7.766, 7.508, 23.636], [6.321, 4.009, 22.12], [10.161, 9.258, 21.614], [3.351, 5.742, 17.578], [0.838, 0.416, 20.011], [3.565, 0.382, 19.748], [8.65, 9.609, 17.812], [7.247, 1.259, 15.979], [8.85, 2.654, 15.153], [5.635, 1.813, 17.785], [3.214, 9.098, 17.909], [3.484, 7.391, 19.68], [5.018, 5.721, 15.986], [9.839, 0.093, 12.176], [2.644, 8.64, 15.083], [6.614, 3.169, 12.035], [8.56, 5.602, 12.47], [3.155, 2.146, 18.032], [6.428, 8.279, 14.324], [10.103, 6.082, 16.257], [7.024, 9.894, 12.981], [10.061, 9.442, 16.001], [4.175, 9.526, 13.566], [6.719, 6.11, 14.454], [4.011, 1.138, 13.372]]}, "structure_after_r2SCAN": {"cell_angstrom": [10.5, 10.5, 29.0], "elements": "O Si Si Si O O O Si O O O O O O O Si O O Si Si O O Si O O Si O O Si O Si O Si O Si O O O Si O O O O O Si Si O O O Si O O O O Si O O Si O O O O O Si O Si O Si Si Si O O O O Hf O O O Hf Hf O Hf O Hf Hf O O Hf O O O O Hf O O O O Hf Hf O O O Hf O O Hf O O O O Hf O Hf Hf O O Hf Hf Hf O O O O O O O O O Hf O O Hf Hf Hf Hf O O O O Hf O O O O O O Yb O O O Yb O Yb Mg O O Yb Mg O Yb O O Yb", "tags": "0001010110010101001110110111000101111000000100001001010101111010110001011212121111122222121211121222222211212221121212112122121111212212112221111111111111111111111", "positions_angstrom": [[7.743, 0.365, 5.692], [9.655, 6.299, 8.311], [7.18, 1.645, 6.567], [8.641, 6.843, 11.241], [1.966, 5.513, 5.894], [2.422, 3.349, 9.803], [10.245, 7.582, 7.526], [2.281, 9.639, 10.43], [2.408, 0.778, 10.805], [6.762, 8.245, 5.498], [7.498, 1.3, 8.145], [0.168, 2.381, 10.789], [8.402, 5.485, 7.66], [7.35, 3.633, 13.64], [0.429, 5.288, 8.233], [9.677, 1.791, 11.931], [3.124, 0.401, 6.919], [3.268, 7.054, 7.657], [10.41, 9.222, 12.3], [7.941, 5.137, 13.761], [7.128, 7.055, 10.725], [9.973, 4.476, 5.941], [5.702, 6.368, 11.09], [5.232, 7.44, 12.3], [5.882, 6.712, 7.485], [1.388, 1.753, 15.035], [7.172, 10.161, 10.263], [8.065, 1.827, 11.47], [1.796, 0.036, 7.789], [5.55, 1.588, 6.368], [4.544, 6.226, 8.243], [1.009, 8.966, 11.132], [3.195, 3.532, 8.335], [9.464, 6.59, 9.879], [5.865, 2.31, 15.797], [9.823, 2.63, 13.244], [9.098, 4.956, 14.914], [1.057, 1.199, 8.683], [6.973, 10.341, 8.694], [4.412, 6.795, 5.358], [4.245, 4.676, 7.861], [9.366, 8.758, 5.506], [4.045, 2.17, 8.444], [5.771, 4.86, 11.532], [7.913, 9.271, 6.087], [8.308, 4.665, 6.263], [7.144, 5.593, 5.46], [2.264, 9.379, 8.834], [4.757, 2.146, 14.681], [2.872, 6.86, 6.079], [5.365, 10.351, 8.336], [4.696, 6.511, 9.814], [7.734, 9.245, 7.736], [3.588, 8.931, 11.024], [6.051, 6.814, 5.873], [8.281, 8.053, 15.64], [7.751, 3.126, 6.237], [6.987, 0.525, 11.646], [0.451, 9.168, 13.8], [10.337, 1.169, 15.348], [1.987, 1.68, 13.55], [1.903, 3.441, 7.323], [9.217, 8.127, 12.045], [0.908, 4.65, 6.8], [1.12, 7.741, 15.939], [3.864, 8.328, 12.498], [0.64, 10.018, 6.818], [0.274, 8.526, 6.326], [4.538, 0.976, 7.486], [1.521, 1.992, 10.036], [1.712, 7.989, 5.688], [5.647, 1.481, 11.69], [6.244, 3.901, 16.117], [2.184, 5.881, 21.388], [9.785, 2.518, 19.156], [10.157, 2.386, 21.182], [0.691, 5.728, 17.512], [2.185, 9.381, 21.391], [4.534, 2.311, 19.111], [4.628, 5.879, 19.048], [8.726, 0.78, 19.348], [9.927, 5.929, 19.114], [8.816, 7.771, 19.125], [3.65, 9.38, 22.789], [6.315, 0.637, 21.687], [7.43, 2.388, 21.389], [4.902, 5.886, 21.205], [6.315, 7.635, 21.687], [0.644, 2.253, 17.792], [4.945, 0.634, 23.161], [6.033, 6.125, 17.478], [7.761, 4.137, 23.206], [9.858, 9.574, 19.153], [6.032, 4.117, 19.381], [0.776, 4.154, 19.51], [7.427, 9.386, 21.392], [1.575, 3.26, 15.708], [3.65, 2.38, 22.789], [8.907, 2.385, 22.77], [10.199, 7.635, 23.136], [7.759, 0.638, 23.204], [10.156, 5.884, 21.182], [3.649, 5.88, 22.787], [4.902, 9.386, 21.206], [0.663, 9.473, 17.659], [2.07, 0.544, 17.92], [2.502, 7.63, 23.205], [0.824, 7.548, 19.497], [2.502, 4.13, 23.205], [4.946, 7.632, 23.162], [1.07, 0.63, 21.67], [4.932, 7.875, 15.32], [1.982, 7.497, 17.82], [1.07, 4.13, 21.667], [6.07, 7.645, 19.522], [2.502, 0.63, 23.21], [7.346, 4.408, 17.865], [8.907, 5.884, 22.769], [1.92, 3.911, 17.672], [3.506, 4.18, 19.157], [10.201, 4.132, 23.138], [8.586, 5.962, 17.455], [10.198, 0.635, 23.137], [4.946, 4.134, 23.163], [2.158, 0.457, 15.818], [4.903, 2.387, 21.206], [6.077, 0.717, 19.548], [6.115, 9.432, 17.606], [4.687, 9.247, 19.045], [2.806, 7.547, 13.378], [2.185, 2.379, 21.391], [7.473, 7.849, 17.616], [1.07, 7.631, 21.667], [8.906, 9.384, 22.769], [7.275, 0.711, 17.854], [7.429, 5.886, 21.39], [8.334, 2.633, 17.555], [8.729, 4.296, 19.397], [7.76, 7.635, 23.204], [6.315, 4.136, 21.688], [10.155, 9.385, 21.182], [3.332, 5.873, 17.204], [0.819, 0.563, 19.618], [3.565, 0.472, 19.306], [8.607, 9.709, 17.459], [7.188, 1.337, 15.654], [8.868, 2.716, 15.046], [5.569, 1.885, 17.39], [3.208, 9.173, 17.439], [3.516, 7.523, 19.277], [5.012, 5.836, 15.607], [9.845, 0.193, 11.994], [2.884, 8.862, 15.088], [6.627, 3.228, 11.896], [8.615, 5.639, 12.342], [3.118, 2.287, 17.679], [6.629, 8.354, 14.12], [10.058, 6.314, 15.897], [7.095, 10.06, 12.911], [10.096, 9.513, 15.702], [4.176, 9.686, 13.422], [6.762, 6.168, 14.237], [3.918, 1.241, 12.981]]}, "run_times": ["melt and quench of 2 cells with the learned potential PET-MAD, 64 runs (163 atoms): 2,110 to 5,695 s each on 4 vCPUs (AMD EPYC, Intel Xeon).", "r²SCAN relaxation in VASP, 128 runs (163 atoms): 940 to 15,876 s each on 16 vCPUs (AMD EPYC, Intel Xeon).", "HSE06 single point in VASP, 4 runs (163 atoms): 1,570 to 2,206 s each on 16 vCPUs (AMD EPYC)."]}